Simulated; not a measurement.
{"formula": "Y6NiBr10", "space_group": "P-1", "property": "band gap", "method": {"name": "HSE06, without phonons or spin–orbit coupling, but for the values that name the coupling", "program": "dft", "known_error": "In our tests on eight compounds of Cr, Fe, Co or Ni without moments, HSE06's gap was always wider than the measured one, by 0.5 to 2.3 eV, about as much as it lay above plain r²SCAN's."}, "notes": ["Coordinates of k are in the reciprocal axes of the conventional cell."], "structure": {"cell": {"a": 7.186, "b": 8.978, "c": 8.983, "alpha": 108.51, "beta": 97.21, "gamma": 105.97}, "sites": [["Y", "2i", 0.0253, 0.6999, 0.9053], ["Y", "2i", 0.1215, 0.0418, 0.7513], ["Y", "2i", 0.3638, 0.1378, 0.1791], ["Ni", "1a", 0, 0, 0], ["Br", "2i", 0.0887, 0.3715, 0.8194], ["Br", "2i", 0.2064, 0.7315, 0.6402], ["Br", "2i", 0.2662, 0.0862, 0.4654], ["Br", "2i", 0.3684, 0.4676, 0.2777], ["Br", "2i", 0.4493, 0.8165, 0.0892]], "relaxed_in": "r²SCAN+rVV10", "starting_structure": "a calculated one from the Materials Project"}, "values": {"band_gap_eV": 0.85, "gap_type": "indirect", "valence_top_at": "zone-boundary point k = (0.5, 0, 0)", "conduction_bottom_at": "zone-boundary point k = (0.5, −0.5, 0)", "least_direct_gap_eV": 0.96, "least_direct_gap_at": "zone-boundary point k = (0.5, −0.5, 0)", "band_gap_with_spin_orbit_eV": 0.85}, "ground_state": {"method": "r²SCAN+rVV10", "program": "dft", "energy_above_hull_meV_per_atom": 0, "band_gap_eV": 0.56, "magnetic_order": "none"}, "notes_on_the_results": {"notes": ["Spin–orbit coupling doesn't change the gap in r²SCAN on this structure, and so is taken not to change HSE06's."]}, "run_times": {"this_property": ["HSE06 single point with band energies (17 atoms, 3×3×3 k-mesh, bands at 8 k-points): 35 s on 32 vCPUs (AMD EPYC).", "HSE06 single point (17 atoms, 3×3×3 k-mesh): 2.4 min on 32 vCPUs (AMD EPYC).", "r²SCAN single point, 2 runs (17 atoms): 11 s (36 k-points) and 15 s (96 k-points) on 16 vCPUs (AMD EPYC).", "r²SCAN single point with band energies, 3 runs (17 atoms, 48 k-points): from 11 s (bands at 15 k-points) to 25 s (bands at 155 k-points) on 16 vCPUs (AMD EPYC), summing to 54 s.", "r²SCAN+SOC single point with band energies (17 atoms, 36 k-points, with a search for the band edges over many further k-points): 33 s on 16 vCPUs (AMD EPYC).", "Together these used 2.1 vCPU-hours.", "Of these, the runs added for a study of the band edges with spin–orbit coupling (methods run: r²SCAN, r²SCAN+SOC) used 30 vCPU-minutes.", "A calculation may also rest on runs that weren't added for it."]}}